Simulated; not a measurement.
{"material": "amorphous SiO₂/largely crystalline HfO₂ with an oxide layer of 50% Ca and 50% Sm", "family": "dipole layers between amorphous silica and largely crystalline hafnia", "design": {"dopant": "Sm", "codopant": "Ca", "share": 50}, "added_cations_1e14_per_cm2": {"Ca": 3.63, "Sm": 3.63}, "method": "Learned potentials made this structure. NEP89 quenched the two films, and PET-MAD relaxed them, and then, with every mass set to 25 u, melted the middle of the stack at 5000 K, held it at 3200 K for 4.5 ps, cooled it to 1400 K in 9 ps and then to 100 K, and relaxed it. r²SCAN in our DFT code at 500 eV (PAW, Γ point, dipole correction) then relaxed it for up to 12 steps, towards 0.12 eV/Å. Atoms tagged 0 stayed where the potentials put them, and those tagged 2 moved as one body. The undoped stacks' and crystalline oxides' values were calculated beforehand in our DFT code, with the same PAW files. A threshold shift is the vacuum step of a blank, which is the same stack with a layer of HfO₂, less this stack's. The learned potential is poor for open 4f shells, so it melted Y in place of Sm, and only the DFT relaxation tells the two apart. There Sm is trivalent, with its 4f electrons held in the core, so their levels are left out of the gap.", "check_against_measurements": "This method missed its check: for six elements, differences between mean shifts were 0.32 V off, where 0.25 was allowed and predicting no change gives 0.44. That supports a large change's direction, and not its size. The other quantities are unchecked. No measured shift was compared for Ca. No measured shift was compared for Sm.", "limits": "There is no silicon channel, gate metal or fixed charge, and the layer was put at the interface by hand. The potentials have no explicit long-range electrostatics. PET-MAD's energies favour large dipoles more than r²SCAN's do, so it probably exaggerates differences between layers. The slab's free faces can set its gap. The melt's height is fixed by an assumed volume for each oxide, which the added thickness mostly repeats.", "note": "This is one small glass. Its step scatters from glass to glass by 0.6 to 1.2 V, depending on the layer, so only the mean of many is a prediction. A state's shares are as our DFT code divides it among the atoms, and another division would give other shares.", "caution": "Some of these results are doubtful; see the notes after them.", "zero_of_the_shifts": "The blank only adds HfO₂ to HfO₂, which should shift nothing, yet its vacuum step lies 0.26 ± 0.05 V from that of the stack with no layer, for an unknown cause. So the zero of these shifts is unsure by about that much, and those from the blank were mostly more negative than the measured ones.", "threshold_shift_of_all_cells_V": {"mean": -0.645, "standard_error": 0.078, "cells": 128, "mean_from_the_stack_with_no_layer": -0.38}, "r2SCAN": {"vacuum_step_hafnia_less_silica_eV": -2.496, "slab_gap_eV": 3.16, "highest_filled_state_shares": {"Si": 0.04, "O": 0.95, "Hf": 0.0, "Sm": 0.0, "Ca": 0.02}, "lowest_empty_state_shares": {"Si": 0.0, "O": 0.4, "Hf": 0.59, "Sm": 0.0, "Ca": 0.0}, "threshold_shift_V": 0.664, "largest_force_left_eV_per_angstrom": 0.096, "dopants": {"Ca": {"effective_coordination_number": 4.85, "oxygen_bond_angstrom": 2.301, "share_of_its_oxygens_on_Si": 0.57, "share_of_its_oxygens_on_Hf": 0.76}, "Sm": {"effective_coordination_number": 6.09, "oxygen_bond_angstrom": 2.334, "share_of_its_oxygens_on_Si": 0.33, "share_of_its_oxygens_on_Hf": 0.76}}, "Si_O_Si_bridges": 38, "oxygens_on_one_Si": 20, "O_O_bonds": 0}, "structure_from_the_learned_potentials": {"cell_angstrom": [10.5, 10.5, 29.0], "elements": "Si O O O O Si O Si O O O O O O O O Si O O O O Si Si O Si Si Si Si O O O O O O O O O Si O O O Si Si O O O Si O Si Si Si Si O O Si O O O O O O O Si Si O O Si Si O Si O O Hf O O O Hf O O Hf O Hf Hf Hf O O O Hf Hf Hf O O O O O O O O O O O Hf O Hf Hf O O O Hf Hf O Hf O Hf O O O O O Hf Hf O O O O O Hf O O O O Hf Hf O Hf O O O O O O O Hf Hf O Sm Ca Ca Sm O O Ca Sm O Sm O Ca O O O O O", "tags": "111110011001101000000000011101110111111111001001100110110110101100000001212111111121211212121212122122221121111111212222212221112212211122221222111111111111111111", "positions_angstrom": [[2.523, 9.776, 11.002], [5.294, 6.434, 11.588], [0.098, 1.352, 11.87], [2.34, 10.271, 12.507], [3.936, 10.292, 10.383], [8.188, 0.898, 6.776], [1.486, 5.811, 5.127], [5.748, 0.534, 13.027], [7.942, 6.269, 11.356], [5.612, 6.841, 7.123], [10.018, 4.666, 8.386], [6.434, 4.079, 11.344], [0.538, 9.147, 16.198], [2.063, 1.444, 7.747], [10.337, 7.486, 11.64], [3.98, 1.221, 5.798], [5.26, 0.381, 6.369], [0.76, 6.857, 7.442], [5.217, 0.581, 7.969], [10.128, 4.132, 5.88], [8.543, 2.496, 7.102], [6.962, 6.324, 7.922], [1.515, 7.2, 6.036], [6.756, 0.891, 5.964], [4.861, 9.972, 9.078], [1.282, 6.874, 11.104], [7.191, 2.75, 11.759], [0.458, 4.661, 12.615], [9.312, 0.175, 5.802], [1.646, 5.768, 12.264], [4.043, 3.149, 16.1], [5.862, 10.04, 16.157], [3.102, 7.544, 6.25], [2.386, 8.09, 11.127], [7.302, 0.288, 13.655], [4.795, 1.265, 14.138], [6.247, 9.439, 9.687], [8.984, 6.826, 12.426], [1.425, 10.264, 9.94], [0.022, 1.829, 9.289], [6.48, 5.594, 9.276], [3.931, 4.652, 16.56], [1.259, 4.335, 5.84], [4.125, 8.691, 8.384], [1.352, 6.024, 9.734], [7.865, 5.227, 7.056], [2.407, 1.551, 6.116], [8.75, 9.29, 10.378], [10.494, 7.775, 16.839], [0.943, 5.465, 8.263], [9.067, 4.085, 7.135], [7.773, 9.178, 9.151], [6.553, 3.995, 18.643], [0.387, 9.993, 7.666], [10.034, 2.353, 10.765], [0.113, 3.83, 11.255], [1.448, 0.438, 5.421], [8.404, 2.392, 10.736], [5.238, 5.597, 16.382], [7.754, 7.709, 8.355], [7.851, 2.913, 13.251], [8.077, 10.421, 8.121], [6.476, 5.654, 10.905], [5.244, 7.242, 16.526], [0.643, 8.482, 5.483], [5.111, 9.277, 6.044], [0.287, 9.986, 6.043], [4.492, 8.036, 6.928], [2.027, 2.975, 5.383], [0.948, 0.635, 8.667], [1.867, 4.512, 7.343], [8.361, 7.952, 13.444], [8.506, 9.617, 22.335], [4.071, 2.586, 20.098], [4.625, 9.61, 23.821], [8.788, 6.181, 20.192], [10.336, 0.737, 19.775], [3.598, 9.576, 20.152], [0.882, 9.48, 19.955], [2.221, 5.926, 18.535], [9.12, 0.838, 18.095], [4.831, 7.885, 19.796], [0.671, 0.856, 23.432], [5.073, 1.358, 16.152], [7.391, 0.868, 22.052], [6.03, 6.293, 19.728], [1.126, 4.316, 18.116], [5.923, 0.863, 23.445], [10.254, 4.204, 19.77], [3.263, 6.101, 22.341], [6.543, 1.246, 18.652], [1.816, 9.603, 23.859], [9.247, 7.969, 17.95], [4.625, 6.105, 23.822], [3.794, 4.526, 18.224], [1.818, 6.101, 23.859], [9.678, 5.526, 13.17], [7.07, 6.117, 23.873], [1.82, 2.602, 23.858], [8.746, 2.657, 20.073], [4.675, 4.361, 21.857], [0.673, 7.854, 23.436], [4.671, 0.858, 21.86], [0.672, 4.354, 23.435], [8.296, 1.724, 14.724], [3.981, 0.778, 17.882], [4.628, 2.613, 23.814], [4.143, 7.621, 17.751], [7.97, 2.618, 18.036], [10.221, 7.896, 19.842], [6.883, 2.226, 16.183], [4.94, 0.697, 19.682], [0.824, 6.04, 19.988], [10.487, 0.612, 16.395], [9.918, 0.868, 21.848], [2.541, 5.43, 16.275], [9.923, 7.862, 21.852], [4.676, 7.853, 21.863], [9.876, 9.617, 23.806], [5.922, 4.363, 23.447], [8.508, 6.117, 22.34], [5.172, 7.764, 15.006], [7.393, 7.865, 22.055], [7.071, 2.614, 23.867], [7.068, 9.615, 23.864], [10.062, 0.791, 14.311], [5.038, 4.461, 19.804], [9.434, 2.57, 16.224], [2.144, 0.853, 22.044], [9.877, 6.112, 23.814], [9.101, 4.379, 18.032], [8.506, 2.618, 22.336], [3.261, 9.604, 22.342], [0.848, 2.537, 20.02], [6.934, 9.023, 14.717], [8.822, 9.551, 20.167], [9.92, 4.365, 21.851], [2.149, 7.852, 22.051], [7.393, 4.37, 22.056], [2.145, 4.353, 22.046], [1.198, 7.567, 17.987], [9.879, 2.613, 23.808], [5.924, 7.861, 23.45], [3.261, 2.605, 22.337], [3.503, 6.126, 20.167], [1.518, 1.52, 13.6], [4.182, 7.637, 12.854], [2.421, 9.52, 18.115], [7.696, 6.013, 18.343], [10.223, 6.441, 16.029], [6.073, 1.527, 11.788], [2.436, 2.44, 18.254], [7.575, 9.726, 17.971], [5.485, 9.444, 13.046], [0.375, 4.373, 15.995], [1.579, 1.668, 15.776], [9.577, 9.841, 12.218], [1.077, 0.719, 18.123], [6.05, 9.363, 19.509], [8.396, 10.05, 15.856], [6.753, 7.639, 17.02], [0.94, 3.732, 13.842]]}, "structure_after_r2SCAN": {"cell_angstrom": [10.5, 10.5, 29.0], "elements": "Si O O O O Si O Si O O O O O O O O Si O O O O Si Si O Si Si Si Si O O O O O O O O O Si O O O Si Si O O O Si O Si Si Si Si O O Si O O O O O O O Si Si O O Si Si O Si O O Hf O O O Hf O O Hf O Hf Hf Hf O O O Hf Hf Hf O O O O O O O O O O O Hf O Hf Hf O O O Hf Hf O Hf O Hf O O O O O Hf Hf O O O O O Hf O O O O Hf Hf O Hf O O O O O O O Hf Hf O Sm Ca Ca Sm O O Ca Sm O Sm O Ca O O O O O", "tags": "111110011001101000000000011101110111111111001001100110110110101100000001212111111121211212121212122122221121111111212222212221112212211122221222111111111111111111", "positions_angstrom": [[2.58, 9.653, 10.903], [5.429, 6.295, 11.622], [0.243, 1.354, 11.842], [2.363, 9.964, 12.45], [3.946, 10.336, 10.369], [8.188, 0.898, 6.776], [1.486, 5.811, 5.127], [6.035, 0.268, 12.885], [8.084, 6.112, 11.258], [5.612, 6.841, 7.123], [10.018, 4.666, 8.386], [6.552, 3.963, 11.406], [0.962, 8.765, 16.039], [2.063, 1.444, 7.747], [10.495, 7.362, 11.458], [3.98, 1.221, 5.798], [5.26, 0.381, 6.369], [0.76, 6.857, 7.442], [5.217, 0.581, 7.969], [10.128, 4.132, 5.88], [8.543, 2.496, 7.102], [6.962, 6.324, 7.922], [1.515, 7.2, 6.036], [6.756, 0.891, 5.964], [4.861, 9.972, 9.078], [1.468, 6.787, 11.002], [7.346, 2.636, 11.789], [0.715, 4.6, 12.522], [9.312, 0.175, 5.802], [1.872, 5.754, 12.209], [4.485, 2.739, 15.974], [6.247, 9.631, 16.061], [3.102, 7.544, 6.25], [2.562, 7.986, 10.918], [7.591, 0.006, 13.468], [5.081, 0.902, 14.055], [6.247, 9.431, 9.686], [9.184, 6.657, 12.266], [1.429, 10.214, 9.931], [0.052, 1.827, 9.265], [6.507, 5.534, 9.264], [4.467, 4.247, 16.422], [1.259, 4.335, 5.84], [4.125, 8.691, 8.384], [1.531, 5.895, 9.685], [7.865, 5.227, 7.056], [2.407, 1.551, 6.116], [8.764, 9.264, 10.375], [11.01, 7.366, 16.692], [0.943, 5.465, 8.263], [9.067, 4.085, 7.135], [7.779, 9.174, 9.149], [7.13, 3.542, 18.496], [0.387, 9.993, 7.666], [10.168, 2.364, 10.752], [0.362, 3.806, 11.149], [1.448, 0.438, 5.421], [8.553, 2.442, 10.727], [5.785, 5.168, 16.186], [7.754, 7.709, 8.355], [8.029, 2.639, 13.276], [8.077, 10.421, 8.121], [6.586, 5.521, 10.891], [5.73, 6.813, 16.337], [0.643, 8.482, 5.483], [5.111, 9.277, 6.044], [0.287, 9.986, 6.043], [4.492, 8.036, 6.928], [2.027, 2.975, 5.383], [0.948, 0.635, 8.667], [1.867, 4.512, 7.343], [8.629, 7.759, 13.323], [9.174, 9.133, 22.211], [4.647, 2.133, 19.998], [5.293, 9.126, 23.697], [9.426, 5.685, 20.049], [10.936, 0.267, 19.628], [4.18, 9.092, 20.035], [1.501, 9.016, 19.788], [2.835, 5.532, 18.406], [9.695, 0.382, 17.968], [5.425, 7.412, 19.672], [1.339, 0.372, 23.308], [5.513, 0.958, 16.038], [8.058, 0.384, 21.928], [6.635, 5.836, 19.578], [1.76, 3.904, 18.076], [6.59, 0.379, 23.321], [10.869, 3.772, 19.653], [3.931, 5.618, 22.217], [7.118, 0.807, 18.634], [2.484, 9.12, 23.735], [9.797, 7.566, 17.836], [5.293, 5.621, 23.699], [4.404, 4.112, 18.088], [2.485, 5.617, 23.736], [9.889, 5.394, 13.03], [7.738, 5.633, 23.749], [2.488, 2.118, 23.735], [9.355, 2.197, 19.963], [5.343, 3.877, 21.734], [1.341, 7.37, 23.312], [5.339, 0.374, 21.736], [1.34, 3.87, 23.311], [8.671, 1.319, 14.608], [4.516, 0.358, 17.79], [5.296, 2.129, 23.69], [4.691, 7.147, 17.637], [8.52, 2.154, 17.944], [10.819, 7.441, 19.706], [7.303, 1.788, 16.126], [5.498, 0.234, 19.578], [1.46, 5.64, 19.879], [10.96, 0.261, 16.243], [10.586, 0.384, 21.724], [3.098, 5.073, 16.194], [10.59, 7.378, 21.728], [5.343, 7.369, 21.739], [10.543, 9.133, 23.682], [6.59, 3.88, 23.323], [9.176, 5.633, 22.217], [5.497, 7.407, 14.862], [8.061, 7.381, 21.931], [7.739, 2.131, 23.743], [7.736, 9.131, 23.74], [10.512, 0.496, 14.191], [5.634, 4.011, 19.667], [9.792, 2.121, 16.138], [2.812, 0.37, 21.92], [10.544, 5.628, 23.69], [9.737, 3.882, 17.915], [9.174, 2.134, 22.212], [3.929, 9.12, 22.218], [1.436, 2.059, 19.885], [7.222, 8.714, 14.498], [9.456, 9.095, 20.074], [10.588, 3.881, 21.728], [2.817, 7.368, 21.927], [8.061, 3.886, 21.933], [2.813, 3.869, 21.922], [1.743, 7.127, 17.797], [10.546, 2.129, 23.684], [6.592, 7.377, 23.326], [3.929, 2.121, 22.213], [4.124, 5.655, 20.059], [1.921, 1.436, 13.437], [4.268, 7.484, 12.822], [2.987, 9.073, 17.983], [8.294, 5.578, 18.093], [10.654, 6.041, 15.91], [6.273, 1.366, 11.722], [2.982, 2.014, 18.143], [8.085, 9.278, 17.782], [5.737, 9.178, 12.904], [0.854, 3.895, 15.959], [1.898, 1.591, 15.699], [9.946, 9.706, 12.054], [1.645, 0.266, 17.93], [6.619, 8.905, 19.436], [8.762, 9.805, 15.612], [7.256, 7.231, 16.745], [1.258, 3.644, 13.686]]}, "notes_on_the_results": {"known_limit": "Where our DFT code holds a lanthanide's 4f shell in the core, it uses pslibrary's PAW files with an added f projector. That projector was set by agreement with VASP, so a repeat in VASP isn't wholly independent. "}, "run_times": ["melt and quench of 2 cells with the learned potential PET-MAD, 64 runs (162 atoms): 2,143 to 5,808 s each on 4 vCPUs (AMD EPYC, Intel Xeon).", "r²SCAN relaxation in our DFT code, 128 runs (162 atoms): 126 to 911 s each on 16 vCPUs (AMD EPYC, Intel Xeon).", "HSE06 single point in our DFT code, 4 runs (162 atoms): 661 to 1,191 s each on 16 vCPUs (AMD EPYC, Intel Xeon)."]}